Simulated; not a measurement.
{"title": "On β-ZrF₄(100), one Zr atom takes 1 TMEDA", "sort": "ligand addition", "process": "A model of a step in thermal atomic layer etching. Materials and reagents are varied systematically, so this pair needn't be a known or workable etch.", "surface": "β-ZrF₄(100). The reacting atom is one of the top Zr atoms, chosen for its low coordination. It starts with 6 F as neighbours, of which 1 F is terminal.", "notation": "Each energy is that of its equation's right side less the left, so it's negative where energy is released. What isn't in square brackets is a gas. TMEDA is tetramethylethylenediamine.", "series": [{"series": "On fluorides and fluorinated surfaces, a metal atom takes 1 TMEDA", "what_changes": "the surface", "here": "β-ZrF₄(100)"}, {"series": "On surfaces of ZrF₄, a metal atom takes 1 TMEDA", "what_changes": "the face or the site", "here": "β-ZrF₄(100)"}, {"series": "On β-ZrF₄(100), one Zr atom takes 1 of a neutral base", "what_changes": "the ligand", "here": "TMEDA"}], "method": {"slab": "The slab was cut from the crystal, at r²SCAN+rVV10's lattice, as a stoichiometric and nonpolar one whose ending the learned potential PET-MAD chose. Both its sides were relaxed in r²SCAN+rVV10 before its lowest atoms were held. For this record DFT relaxed all but the 54 held atoms of the slab's 160 (Zr₃₂F₁₂₈), in a periodic cell of 12.59 by 12.59 Å at 75° (1.54 nm²) that is 32.5 Å high.", "dft": "Plane-wave PAW DFT in our DFT code, with a cutoff of 570 eV (around which the plane waves fade out), the Γ point alone, Gaussian smearing of 0.02 eV and a dipole correction. Each gas is one molecule in a box, at the same cutoff. Structures were converged on r²SCAN+rVV10's own forces, to 0.03 eV/Å unless a doubt says otherwise, by our optimiser, in which a learned potential only chooses the next point. Each energy is then a single point with a search for lower electronic states, magnetic ones included. The values in HSE06-D3(BJ), rev-vdW-DF2, RPBE and ωB97M-V are such single points on r²SCAN+rVV10's structures, and not those methods' own minima or saddles. RPBE has no dispersion term, so can put a state that dispersion binds, as it does a large adsorbed molecule, far too high.", "search": "Each changed surface was searched with the potential PET-MAD-S 1.6, learned from r²SCAN without spin, with D3(BJ) added, in 240 to 480 relaxations from random starts, short hot dynamics, ligands placed anew and hops of anions. Only forms in which every ligand is whole and bonded to the reacting atom, and no other metal atom has moved by over 1.6 Å, were counted. Those counts include a deeper search, from new starts and with more moves of anions, for the surface without its Zr atom and 4 F. The vacancy was also searched without the limit on moves, which gained 0.1 eV at most. Molecules' shapes and spins were searched with the learned potential OrbMol-v2. DFT relaxed the lowest one or few of each, and its own lowest is given. A lower form may exist.", "crystal": "The bulk crystal is ZrF₄ in the space group C2/c, relaxed in r²SCAN+rVV10, with a 3×3×4 mesh of k-points."}, "known_errors": ["This sort of step hasn't been checked against measurements on surfaces.", "A search with twice the effort and another seed led DFT to a form of one of the changed surfaces over 0.1 eV lower in 11 of 46 repeated cases (by up to 1.33 eV). Those repeats were made without any deeper search. On halides, slabs with 1.5 to 2.1 times the atoms changed 12 cases' energies by 0.076 eV on average (2.1% of their mean size), and by at most 0.22. VASP, on the same structures and where it found the same total moments, changed 26 cases' energies by 0.035 eV on average (1.3% of their mean size), and by at most 0.18. A finer k-mesh changed 24 cases' energies by 0.007 eV on average (0.2% of their mean size), and by at most 0.08.", "With two or more ligands on the atom, one search alone can miss a far lower form. ", "Molecules and crystals passed our check of the changes between like cases, against measured or tabulated enthalpies, which include the vibrations that these energies lack. r²SCAN+rVV10's mean errors, with their shares of the enthalpies' mean size, were 0.17 eV (5%) for 19 sublimations of halides, 0.10 eV (9%) for 13 gaseous dimers and adducts, 0.31 eV (33%) for 9 gas reactions that each exchange two to four F for Cl (half of it from InF₃ alone) and 0.33 eV (35%) for 4 reactions that form gaseous acetylacetonates. In the first two groups its values mostly lie above the enthalpies. On r²SCAN+rVV10's structures the four shares were 4, 8, 50 and 52% in HSE06-D3(BJ); 11, 10, 39 and 46% in rev-vdW-DF2; 43, 42, 41 and 53% in RPBE; 4, 5, 35 and 24% in ωB97M-V.", "Energies are electronic ones, extrapolated to no smearing, with no zero-point, thermal or entropy terms and no spin–orbit coupling. They hold for this slab and coverage, and the slab's size wasn't varied for this case.", "These are differences between minima. No barrier was calculated, nor any decomposition of the ligands, and each gas is the one written molecule, though some would condense or form larger ones."], "values": [{"quantity": "energy to take up the last ligand", "definition": "[the starting surface] + TMEDA → [the surface with 1 TMEDA on its Zr atom]", "eV": {"r²SCAN+rVV10": -2.15, "HSE06-D3(BJ)": -1.84, "rev-vdW-DF2": -1.67, "RPBE": 0.39, "ωB97M-V": -2.19}, "agreement": "The 4 methods with dispersion agree on the sign, and span 0.52 eV, or 24% of r²SCAN+rVV10's value. RPBE, without dispersion, has the opposite sign to r²SCAN+rVV10."}, {"quantity": "energy for the atom to leave with its ligands", "definition": "[the surface with 1 TMEDA on its Zr atom] → [the surface without its Zr atom and 4 F] + ZrF₄(TMEDA)", "eV": {"r²SCAN+rVV10": 3.56, "HSE06-D3(BJ)": 3.11, "rev-vdW-DF2": 2.47, "RPBE": -0.64, "ωB97M-V": 3.61}, "agreement": "The 4 methods with dispersion agree on the sign, and span 1.14 eV, or 32% of r²SCAN+rVV10's value. RPBE, without dispersion, has the opposite sign to r²SCAN+rVV10."}, {"quantity": "energy for the atom to leave as its plain halide", "definition": "[the starting surface] → [the surface without its Zr atom and 4 F] + ZrF₄", "eV": {"r²SCAN+rVV10": 3.45, "HSE06-D3(BJ)": 3.1, "rev-vdW-DF2": 2.56, "RPBE": 0.65, "ωB97M-V": 3.49}, "agreement": "The 4 methods with dispersion agree on the sign, and span 0.93 eV, or 27% of r²SCAN+rVV10's value. RPBE, without dispersion, has the same sign as r²SCAN+rVV10."}, {"quantity": "energy of the whole removal from this site", "definition": "[the starting surface] + TMEDA → [the surface without its Zr atom and 4 F] + ZrF₄(TMEDA)", "eV": {"r²SCAN+rVV10": 1.41, "HSE06-D3(BJ)": 1.27, "rev-vdW-DF2": 0.8, "RPBE": -0.25, "ωB97M-V": 1.42}, "agreement": "The 4 methods with dispersion agree on the sign, and span 0.62 eV, or 44% of r²SCAN+rVV10's value. RPBE, without dispersion, has the opposite sign to r²SCAN+rVV10."}, {"quantity": "energy of the whole removal from the bulk crystal", "definition": "[one Zr atom's share of the bulk crystal] + TMEDA → ZrF₄(TMEDA)", "eV": {"r²SCAN+rVV10": 0.55, "HSE06-D3(BJ)": 0.46, "rev-vdW-DF2": 0.13, "RPBE": -0.52, "ωB97M-V": 0.55}, "agreement": "The 4 methods with dispersion agree on the sign, and span 0.42 eV, or 76% of r²SCAN+rVV10's value. RPBE, without dispersion, has the opposite sign to r²SCAN+rVV10."}], "states": {"about": "All of these are r²SCAN+rVV10's, unless a key names another method. An atom's number is its place in the cell, and a bonded neighbour is any atom within about 1.3 times the sum of the covalent radii. A slab's gap and edges are those of the whole thin slab at its k-points, surface states and underside included, so they aren't the material's own. Where a molecule has no bound empty level, its LUMO is a state of its box. The dipole is the whole cell's, and is positive where its positive end is on top. Numbers differ from state to state. Positions are those of the reacting atom, its ligands and their bonded neighbours, or of the atoms around a vacancy, with the vacuum along +z.", "each": [{"state": "the starting surface", "formula": "Zr₃₂F₁₂₈", "bonded_neighbours_Å": {"Zr25": "F143 1.87, F133 2.02, F110 2.03, F119 2.04, F124 2.05, F116 2.12"}, "bonds_that_tie_it_to_the_surface_Å": {"Zr25": [2.02, 2.03, 2.04, 2.05, 2.12]}, "bader_charges_e": {"Zr25": 2.88}, "gap_eV": {"r²SCAN+rVV10": 5.56, "HSE06-D3(BJ)": 7.06}, "band_edges_from_the_vacuum_eV": {"r²SCAN+rVV10": {"highest_filled": -10.82, "lowest_empty": -5.26}, "HSE06-D3(BJ)": {"highest_filled": -11.98, "lowest_empty": -4.92}}, "dipole_e_Å": 0.01, "positions_Å": "Zr25 15.18 11.83 17.91; F110 17.09 11.22 18.23; F116 15.98 12.85 16.23; F119 13.26 11.81 17.20; F124 15.23 10.32 16.52; F133 14.82 13.74 18.44; F143 14.66 11.03 19.52"}, {"state": "the surface with 1 TMEDA on its Zr atom", "formula": "Zr₃₂C₆H₁₆N₂F₁₂₈", "other_starts_relaxed_by_dft_lie_higher_by_eV": [0.35, 0.52], "bonded_neighbours_Å": {"Zr25": "F143 1.90, F110 2.10, F119 2.11, F133 2.15, F116 2.21, F124 2.25, N161 2.47, N166 2.63"}, "bonds_that_tie_it_to_the_surface_Å": {"Zr25": [2.1, 2.11, 2.15, 2.21, 2.25]}, "ligands'_bonds_to_metal_atoms_Å": ["TMEDA: N161–Zr25 2.47, N166–Zr25 2.63"], "rise_from_its_starting_place_Å": 0.29, "bader_charges_e": {"Zr25": 2.82, "N161": -1.09, "N166": -1.06, "sum over the ligands": 0.3}, "gap_eV": {"r²SCAN+rVV10": 3.46, "HSE06-D3(BJ)": 4.52}, "band_edges_from_the_vacuum_eV": {"r²SCAN+rVV10": {"highest_filled": -7.24, "lowest_empty": -3.78}, "HSE06-D3(BJ)": {"highest_filled": -7.94, "lowest_empty": -3.42}}, "dipole_e_Å": 1.27, "positions_Å": "Zr25 15.20 11.81 18.20; F110 17.17 11.12 18.06; F116 16.04 12.95 16.51; F119 13.21 11.69 17.52; F124 15.25 10.50 16.37; F133 14.41 13.81 18.31; F143 15.01 10.06 18.91; N161 16.55 12.99 19.90; C162 17.60 12.11 20.49; C163 17.23 14.15 19.29; C164 15.69 13.49 21.01; C165 14.83 12.37 21.52; N166 13.88 11.95 20.47; C167 12.76 12.92 20.46; C168 13.33 10.63 20.86; H169 18.45 12.07 19.83; H170 17.93 12.54 21.44; H171 17.23 11.10 20.66; H172 17.73 13.83 18.38; H173 17.98 14.56 19.97; H174 16.50 14.93 19.06; H175 15.09 14.31 20.63; H176 16.33 13.89 21.80; H177 14.28 12.68 22.41; H178 15.43 11.51 21.80; H179 13.13 13.93 20.39; H180 12.10 12.73 19.63; H181 12.19 12.82 21.39; H182 12.80 10.73 21.82; H183 12.62 10.28 20.11; H184 14.13 9.91 20.95"}, {"state": "TMEDA", "formula": "C₆H₁₆N₂", "bader_charges_e": {"N6": -1.03}}, {"state": "the surface without its Zr atom and 4 F", "formula": "Zr₃₁F₁₂₄", "other_starts_relaxed_by_dft_lie_higher_by_eV": [0.0, 0.06, 0.11, 0.2], "bonded_neighbours_Å": {"F121": "Zr27 1.91", "F129": "Zr24 1.89", "F109": "Zr21 1.89", "Zr24": "F139 1.89, F129 1.89, F114 2.02, F115 2.12, F140 2.15, F120 2.17", "Zr21": "F109 1.89, F137 1.89, F138 2.05, F110 2.08, F112 2.13, F124 2.15", "Zr23": "F144 1.86, F111 2.04, F113 2.07, F116 2.07, F132 2.08, F123 2.09", "Zr26": "F89 2.03, F69 2.04, F120 2.05, F91 2.05, F67 2.09, F131 2.10, F128 2.11", "F116": "Zr23 2.07, Zr7 2.21"}, "gap_eV": {"r²SCAN+rVV10": 5.34, "HSE06-D3(BJ)": 6.87}, "dipole_e_Å": -0.05, "positions_Å": "Zr21 18.72 9.60 18.00; Zr23 11.12 11.19 16.97; Zr24 13.94 15.61 17.89; Zr26 16.74 14.57 15.05; F109 17.22 10.01 19.06; F116 12.07 10.85 15.17; F121 15.20 10.43 16.27; F129 13.27 13.93 18.42"}, {"state": "ZrF₄(TMEDA)", "formula": "ZrC₆H₁₆N₂F₄", "bonded_neighbours_Å": {"Zr1": "F2 1.93, F3 1.93, F4 1.96, F5 1.96, N11 2.47, N6 2.47"}, "bader_charges_e": {"Zr1": 2.75, "F2": -0.72, "F3": -0.72, "F4": -0.74, "F5": -0.74, "N6": -1.08, "N11": -1.08}, "homo_lumo_gap_eV": {"r²SCAN+rVV10": 6.24, "HSE06-D3(BJ)": 7.18}, "positions_Å": "Zr1 10.03 7.65 8.73; F2 11.87 7.08 8.95; F3 8.81 6.16 8.72; F4 9.73 8.26 10.57; F5 10.07 7.97 6.79; N6 8.05 9.10 8.50; C7 7.04 8.71 9.50; C8 7.45 8.99 7.16; C9 8.50 10.48 8.77; C10 9.81 10.79 8.07; N11 10.92 9.95 8.57; C12 12.04 9.98 7.62; C13 11.41 10.44 9.88; H14 6.72 7.68 9.30; H15 7.47 8.75 10.49; H16 6.16 9.37 9.44; H17 6.55 9.62 7.10; H18 8.16 9.29 6.40; H19 7.18 7.96 6.98; H20 7.73 11.20 8.46; H21 8.62 10.58 9.85; H22 9.72 10.61 7.00; H23 10.06 11.86 8.21; H24 12.84 9.34 7.99; H25 12.41 11.00 7.50; H26 11.70 9.60 6.66; H27 10.60 10.45 10.61; H28 11.84 11.44 9.77; H29 12.17 9.75 10.24"}, {"state": "ZrF₄", "formula": "ZrF₄", "bonded_neighbours_Å": {"Zr1": "F5 1.90, F3 1.90, F2 1.90, F4 1.90"}, "bader_charges_e": {"Zr1": 2.75, "F5": -0.69}}]}, "run_times": ["r²SCAN+rVV10 relaxation in our DFT code, with the learned potential PET-MAD choosing the steps, 14 runs (155 to 184 atoms): 52 to 352 s each on 16 vCPUs (AMD EPYC, Intel Xeon).", "r²SCAN+rVV10 single point in our DFT code, with a search for lower electronic states, 14 runs (155 to 184 atoms): 105 to 336 s each on 16 vCPUs (AMD EPYC, Intel Xeon).", "search for low forms with the learned potential PET-MAD and D3(BJ), 3 runs (155 to 184 atoms): 2,360 to 5,225 s each on 16 vCPUs (AMD EPYC, Intel Xeon).", "search for low forms with the learned potential PET-MAD and D3(BJ), 3 runs (155 to 160 atoms): 2,904 to 3,748 s each on 32 vCPUs (AMD EPYC).", "rev-vdW-DF2 single point in our DFT code, with a search for lower electronic states, 4 runs (155 to 184 atoms): 51 to 128 s each on 16 vCPUs (AMD EPYC, Intel Xeon).", "RPBE single point in our DFT code, with a search for lower electronic states, 4 runs (155 to 184 atoms): 42 to 262 s each on 16 vCPUs (AMD EPYC, Intel Xeon).", "HSE06-D3(BJ) single point in our DFT code, with a search for lower electronic states, 2 runs (155 to 160 atoms): 21 to 23 s each on one H200.", "ωB97M-V single point in our DFT code, with a search for lower electronic states (160 atoms): 59 s on one H200.", "HSE06-D3(BJ) single point in our DFT code, with a search for lower electronic states (184 atoms): 930 s on 16 vCPUs (Intel Xeon).", "a run of our DFT code that needed more memory (184 atoms): 1,217 s on 16 vCPUs (AMD EPYC).", "ωB97M-V single point in our DFT code, with a search for lower electronic states (184 atoms): 2,323 s on 32 vCPUs (AMD EPYC).", "search for a molecule's low forms with the learned potential OrbMol-v2, 3 runs (5 to 29 atoms): 13 to 72 s each on 8 vCPUs (AMD EPYC, Intel Xeon).", "r²SCAN+rVV10 relaxation of a molecule in our DFT code, with the learned potential OrbMol-v2 choosing the steps, 3 runs (5 to 29 atoms): 17 to 54 s each on 16 vCPUs (AMD EPYC).", "r²SCAN+rVV10 single point of a molecule in our DFT code, with a search for lower electronic states, 2 runs (5 to 24 atoms): 44 to 62 s each on 8 vCPUs (AMD EPYC).", "rev-vdW-DF2 single point of a molecule in our DFT code, with a search for lower electronic states, 2 runs (5 to 24 atoms): 20 to 32 s each on 8 vCPUs (AMD EPYC).", "RPBE single point of a molecule in our DFT code, with a search for lower electronic states, 2 runs (5 to 24 atoms): 12 to 18 s each on 8 vCPUs (AMD EPYC).", "HSE06-D3(BJ) single point of a molecule in our DFT code, with a search for lower electronic states, 2 runs (5 to 24 atoms): 12 to 14 s each on one H200.", "ωB97M-V single point of a molecule in our DFT code, with a search for lower electronic states, 2 runs (5 to 24 atoms): 14 to 26 s each on one H200.", "HSE06-D3(BJ) single point in our DFT code, with a search for lower electronic states (155 atoms): 22 s on one H100.", "ωB97M-V single point in our DFT code, with a search for lower electronic states, 2 runs (155 atoms): 62 to 63 s each on one H100.", "r²SCAN+rVV10 single point of a molecule in our DFT code, with a search for lower electronic states (29 atoms): 108 s on 16 vCPUs (Intel Xeon).", "rev-vdW-DF2 single point of a molecule in our DFT code, with a search for lower electronic states (29 atoms): 64 s on 16 vCPUs (Intel Xeon).", "RPBE single point of a molecule in our DFT code, with a search for lower electronic states (29 atoms): 35 s on 16 vCPUs (AMD EPYC 9755).", "HSE06-D3(BJ) single point of a molecule in our DFT code, with a search for lower electronic states (29 atoms): 110 s on 16 vCPUs (Intel Xeon).", "ωB97M-V single point of a molecule in our DFT code, with a search for lower electronic states (29 atoms): 408 s on 16 vCPUs (Intel Xeon).", "r²SCAN+rVV10 single point of the bulk crystal in our DFT code, with a search for lower electronic states (30 atoms): 18 s on 16 vCPUs (AMD EPYC).", "rev-vdW-DF2 single point of the bulk crystal in our DFT code, with a search for lower electronic states (30 atoms): 11 s on 16 vCPUs (AMD EPYC).", "RPBE single point of the bulk crystal in our DFT code, with a search for lower electronic states (30 atoms): 10 s on 16 vCPUs (AMD EPYC).", "HSE06-D3(BJ) single point of the bulk crystal in our DFT code, with a search for lower electronic states (30 atoms): 23 s on one H200.", "ωB97M-V single point of the bulk crystal in our DFT code, with a search for lower electronic states (30 atoms): 36 s on one H200."]}